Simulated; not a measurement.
{"formula": "AuRh5Se8", "space_group": "F-43m", "property": "Bader charges", "method": {"name": "r²SCAN, with Bader's analysis of the density", "program": "our DFT code", "known_error": "In our tests on over 100 crystals, our DFT code's and VASP's mean charges of an element differed by 0.01 e in the median, and by about 0.3 e at most, in perchlorates, where our DFT code's match a calculation with all the electrons."}, "notes": ["Sites are numbered by element in the order of the structure's list, and are given only where an element's atoms differ by 0.05 e or more.", "A Bader charge is not an oxidation state: in a salt it's usually smaller, and in an alloy it also counts how the atoms share the space.", "Our own script averages the atoms' charges, and gives any maximum of the density on a bond between two like atoms of a non-metal or metalloid to those atoms.", "Electrons between the atoms, as in an electride, count as an atom's unless the density has a maximum there.", "The values leave out spin–orbit coupling.", "The remaining notes are on the crystal's structure and ground state.", "The magnetic orders were compared without spin–orbit coupling, which is strong on Rh, and can change which is lowest."], "caution": "The crystal's structure or ground state is in some doubt; see the notes after the results.", "structure": {"cell": {"a": 10.432}, "sites": [["Au", "4a", 0, 0, 0], ["Rh", "4c", 0.25, 0.25, 0.25], ["Rh", "16e", 0.6253, 0.6253, 0.6253], ["Se", "16e", 0.3844, 0.3844, 0.3844], ["Se", "16e", 0.8607, 0.8607, 0.8607]], "relaxed_in": "r²SCAN", "starting_structure": "a calculated one from the Alexandria database"}, "values": {"mean_charges_e": {"Au": 0.04, "Rh": 0.3, "Se": -0.19}, "charges_of_unlike_sites_e": {"Rh1": 0.23, "Rh2": 0.32, "Se1": -0.24, "Se2": -0.14}, "mean_basin_volumes_Å3": {"Au": 25.4, "Rh": 16.7, "Se": 21.8}}, "ground_state": {"method": "r²SCAN", "program": "our DFT code", "energy_above_hull_meV_per_atom": 54, "magnetic_order": "antiferromagnetic"}, "notes_on_the_results": {"notes": ["The remaining notes are on the crystal's structure and ground state.", "DFT often gives a metal weak moments that the real one lacks, so this one's may not be real."]}, "run_times": {"this_property": ["Our DFT code, r²SCAN single point with Bader charges (28 atoms, 216 k-points, spin-polarised): 2.6 min on 16 vCPUs (AMD EPYC)."]}}